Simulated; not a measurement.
{"film": "NiSi2", "face": "NiSi₂(111)", "precursor": "Ni(acac)2", "co_reactants": ["SiHCl3", "H2"], "abbreviations": {"Hacac": "acetylacetone (enol), C5H8O2", "acac": "acetylacetonate, C5H7O2"}, "about": "A calculated cycle of thermal atomic layer deposition (ALD), in growth on one face of the film itself, so it says nothing of nucleation on another material. Its values are calculated, and use a measurement only where they say so. The precursor and the process may never have been tried, and volatility wasn't calculated. * marks an adsorbed species, (g) a gas and (s) a solid. Formulas show which atoms are joined, and no multiple bonds.", "caveat": "In rev-vdW-DF2's tests of this slab with Cl, CO and an adatom, a finer k-mesh than the energies' moved an energy of adsorption by up to 0.02 eV (2.5%), a wider cell (where the site was the same) by 0.009 eV (1.1%), and more held layers by 0.01 eV (1.2%), where the percentages are of those energies' mean size.", "series": ["Thermal ALD on NiSi₂(111) with SiHCl3 and then H2, in which the metal's precursor changes", "Thermal ALD on NiSi₂(111) from Ni(acac)2, in which the co-reactant changes", "Thermal ALD from Ni(acac)2 and SiHCl3 and then H2, in which the film or its face changes"], "conditions": "Ni(acac)2 at 10 Pa for 2 s, then SiHCl3 at 100 Pa for 10 s, then H2 at 100 Pa for 10 s, each followed by 5 s in vacuum.", "method": {"slab": "The slab was cut from the crystal at rev-vdW-DF2's lattice (a = 5.437 Å), and is 10.9 Å thick, with its lowest 50% of atoms held and Si outermost. In rev-vdW-DF2 it had the lowest surface energy of 18 endings of 9 low-index faces that aren't polar, each in its smallest cell, at chemical potentials midway between those of the film's equilibria with its two neighbouring solids.", "dft": "Plane-wave PAW DFT in our DFT code. Each adsorbed fragment and each step was calculated alone on a slab about 11 to 14 Å wide. Learned potentials proposed poses and paths, and rev-vdW-DF2 gave the structures and the adsorbates' harmonic vibrations. r²SCAN+rVV10, optB88-vdW and RPBE are single points on those. optB88-vdW is close kin to rev-vdW-DF2, so their agreement shows little. RPBE has no dispersion, and can leave a molecule unbound on those structures, which acts as a false barrier to its landing, so its kinetics means little for bulky precursors.", "network": "The steps were listed by rule: the loss of each ligand, the scissions of small fragments, chosen transfers of H and of ligands, and the ways to volatile products. A step outside that list may be faster. A metal complex or silane that any of our cycles doses is taken only in the pose in which it lands, even where a step makes it on the face. Some have a form that is lower by 0.2 to about 2 eV, so such a step can be far too slow. A larger ligand breaks down only by the one or two routes that a rough search with the learned potential PET-MAD found easiest, and takes H in one order. That choice matters: for one Ru precursor, adding other cycles' carbon fragments cut the growth 7 to 600 times, and the precursor's own deposition thousands of times.", "rates": "Harmonic transition-state theory, on the adsorbates' own modes less a saddle's lowest, with those under 50 cm⁻¹ raised to that, and ideal gases with their full entropy. There's no tunnelling, and equivalent paths count once. Diffusion and a molecule's landing in its adsorbed state are assumed to have no barrier. An atom joins or leaves a solid, with no barrier, as a bare adatom. On a flat face a lone one usually lies well above the solid, so the last ligand may leave more easily at a real step or island. A metal atom can also do so with one of the face's O, as at a kink, and in a further run with one halogen. Either can give etching, which may or may not be real. Where DFT's layers of a compound film's own elements, or of Al or Zn, gather into islands, atoms also pass straight between those and the solids, which can speed etching as well as growth, though a step's values are a lone adatom's. Other atoms first have to leave theirs.", "simulation": "Our own mean-field rate equations, with 15 sites a nm² and nothing fitted to measurements, ran from the clean face for up to 100 cycles. Residues can go on building up for thousands, so even a growth that isn't marked as still changing may later fall, or stop. By-products never return, one with a metal, Si or B but no C or H leaves no faster than its vapour pressure in that functional allows (where it isn't also a reactant, and the calculated solids and 100 Pa of O2 can make it up; RPBE's is often many powers of ten above the others', and can give false etching), and the face keeps its structure. In a cycle, residues stay on top and block the face, and a solid that their chemical potentials favour is only noted. The precursor was also run by itself, on the steps that all its cycles on this face share, and once more with its metal's carbides, nitrides, oxides and phosphides free to grow and one atomic layer of the film within reach. Any carbon of its own can also become graphite, with no barrier, in a third such run, and in no other. In those three its own O, and its N except on a nitride, are crowded as its other fragments are. No other solid has a surface of its own, so the model can miss the growth of an oxide that ends a real window. The cycles ended sooner only where they repeated exactly, or were very slow to integrate. Any others are marked as still changing if their deposit varied by over 5% plus 0.005 atoms a nm² in the last 30, unless they swing. A swing's mean can depend on the time steps. The metal and each calculated compound of the film's two elements can grow, with no barrier to nucleation or to mixing, though a bare metal atom reaches a compound only through its pure solid, and one atomic layer of the earlier film can react in each cycle, or in the whole of a reactant's run by itself. Many windows rest on that depth. Si or B that nothing takes up stays adsorbed, so its dose limits itself by assumption. Bare foreign adatoms that are under 1e-20 a site name no solid, unless the face also holds islands of them, or bare carbon chains.", "crowding": "A fragment's binding weakens as in DFT's layers of it, or of one with the same two or more atoms other than H, and steeply beyond the densest, which a small cell can make too sharp for a large ligand. Any other, and NH3, is raised by the layer's spreading pressure times its van der Waals footprint, and if it's volatile by at most its binding. Any attraction in DFT's layers is left out, unless single atoms gather into islands. A gas with a calculated vapour pressure counts as volatile above 1e-4 Pa, a sharp switch that can itself start or stop the growth. Only this cycle's own layers lend their curves, so another cycle on this face may crowd the same fragment differently. A molecule that may lie on top of the layer takes almost no room, so one that evaporates slowly can pile up past a layer. A metal complex's saddle is raised as its reactants are, and any other by the mean of its two sides. There are no hydrogen bonds between unlike species, so NH3 and H2O are hindered too much. In 5678 of our rev-vdW-DF2 calculations of a fragment or a saddle in a layer of another, made after this rule was chosen, the mean rise was 0.52 eV, and 0.80 eV by this rule, whose mean error was 0.50 eV (77% of the rises' mean size). 40% of those layers were of O, CO, Cl or F, and 75% on pure metals. A full layer can jam, since a step's products need their whole size in it, which can give a false lack of growth. Growth can be very sensitive to those sizes: making one residue 7% smaller cut one cycle's a hundredfold, and giving fragments that differ only in H their own sizes, in place of one, moved some onsets by over 200 K, in several functionals alike. The model also assumes that H crowds only H, that bare metal atoms crowd only each other, that a co-reactant's own O, N, halogen, Si, B, Al or Zn species crowd only each other (but for O beside a halide or oxide precursor), and that all the rest crowd each other. In DFT's layers those groups do crowd each other. The assumption stands in for a real layer's defects and for reactions on top of it, so the groups' amounts can add up to more than a real face holds. One further run has a single group. Where a layer was calculated in two cells, and its lone fragment binds more strongly in the wider one than in the narrower, that gain is left out, as is any smaller repulsion."}, "checks_against_measurements": ["This model missed our pass mark against published processes (70% of each outcome right, and temperatures within 50 K, better than guessing their median and 75% in order). So did an earlier version, whose cases guided its changes. It ran at its own doses, on flat faces, and is fitted to no case, but wasn't built blind to any. Growth counted, self-limited or not, at any temperature that the paper tried, unless one foreign solid stayed favoured. The figures are rev-vdW-DF2's. Its new cases are too few for a pass. Of 6 processes that grew the metal, it grew it in 3, but all of those are just old cases with one more dose. In 6 that grew an oxide or a nitride, it grew no metal, but nothing else either. For 7 precursors, its temperatures of decomposition were a mean 219 K from the published ones (42% of the absolute temperature; +162 K with its sign), or 120 K (23%; +40 K) if their carbon can become graphite, against 85 K for guessing their median. Many of the published ones are only upper bounds, and one is disputed. On the old cases, which are no test of the changes, it grew the metal in 19 of the 24 that did (RPBE in 4, and rev-vdW-DF2 in 2 if every adsorbate crowds every other), and wrongly in 3 of the 11 that didn't. It was off by 78 K (16%; +58 K) in 18 lowest reported temperatures of growth, against 47 K for guessing, and by 267 K (50%; +255 K) in 8 of decomposition, or 126 K (24%; +37 K) with graphite, against 86 K. Temperatures outside 50 to 650 °C count as those ends, and without graphite 9 of the 15 precursors didn't decompose below 650 °C. Most of the processes that grew the metal burn the ligands of Ru, Rh or Ir, and none confirms the model's growth from a chloride, or of a silicide or an aluminide.", "Against the tabulated enthalpies of 26 whole reactions of 12 precursors (halides, carbonyls and RuO₄), for each molecule of precursor, the mean absolute error was 1.57 eV (47% of the mean size) in rev-vdW-DF2, 1.59 (47%) in r²SCAN+rVV10, 1.94 (57%) in optB88-vdW and 1.76 (52%) in RPBE. Every one was too far uphill in every method, so the methods' spread doesn't show this error. VASP repeated three of them in all but RPBE, and was a further 0.05 to 0.36 eV uphill (2% to 13% of the error). In rev-vdW-DF2, 93 differences between them of over 0.3 eV (5.1 on average) were 15% off, and 95% had the right sign. So rev-vdW-DF2 missed our pass mark (0.5 eV and 15%). For 3 that burn two precursors' ligands, the mean absolute error was 5.53 eV (8.9% of the mean size) in rev-vdW-DF2, 4.46 (7.1%) in r²SCAN+rVV10, 5.67 (9.1%) in optB88-vdW and 4.88 (7.8%) in RPBE. So rev-vdW-DF2 missed our pass mark (the same).", "Against 15 barriers of small molecules on Ru, Rh, Ir and NiAl, derived from measurements (three are those of functionals that match molecular beams, one of them RPBE), the mean absolute error was 0.41 eV (46% of the mean size) in rev-vdW-DF2, 0.50 (55%) in r²SCAN+rVV10, 0.35 (39%) in optB88-vdW and 0.16 (18%) in RPBE. On average rev-vdW-DF2 put the 7 from the gas 0.56 eV (77%) too low, the 5 splittings on the surface 0.29 eV (31%) too low and the 3 recombinations 0.28 eV (22%) too high. In rev-vdW-DF2, 29 differences between them of over 0.2 eV (0.87 on average) were 58% off, and 86% had the right sign. So rev-vdW-DF2 missed our pass mark (0.2 eV and 25%, with differences under 50% off and 85% right in sign). RPBE met it. Trends between faces are barely tested. No measured case had a halogen, a precursor or a large ligand, or was on Mo or a silicide.", "Against 9 binding energies of H, O and small molecules on Ru, Rh and Ir, derived from measurements, the mean absolute error was 0.33 eV (29% of the mean size) in rev-vdW-DF2, 0.49 (43%) in r²SCAN+rVV10, 0.33 (29%) in optB88-vdW and 0.29 (25%) in RPBE. In rev-vdW-DF2, all of them were too strong. RPBE's error is mostly that of NH₃ and two alkanes, which it binds too weakly or not at all. In rev-vdW-DF2, 7 differences between them of over 0.2 eV (0.61 on average) were 25% off, and 100% had the right sign. So rev-vdW-DF2 missed our pass mark (0.2 eV and 25%, with differences under 50% off and 85% right in sign). Trends between faces are barely tested. No measured case had a halogen, a precursor or a large ligand, or was on Mo or a compound."], "this_network": {"fragments": 81, "steps": {"with a saddle": 111, "with no saddle on their lowest proposed path": 2, "with an estimated top": 4, "dropped, since a fragment of theirs falls apart by itself": 2}, "layers": 17}, "how_steps_are_given": "Each functional's list is the reaction energy and the barrier (electronic, in eV), and log10 of the rate constant per second at 200, 300 and 400 °C. All are for the bare face, and count from reactants that lie apart, so crowding changes them. A rate is the constant times each reactant's coverage, and a landing's is for one site at its dose's pressure. The bonds and the prefactor are rev-vdW-DF2's, and the prefactor goes with the electronic barrier at 300 °C. The lists of fastest steps rank only scissions, chosen transfers and desorption, and not additions or most other reverse steps, which may be faster.", "cycle": {"simulation": "rev-vdW-DF2's at 525 °C", "outcome": "self-limited growth, off the film's composition, with solid SiO2 favoured", "its last cycle's balance for each Ni atom, to two figures, without traces but with side reactions, which an endless supply of gas can make huge": "Ni(acac)2(g) + 150 SiHCl3(g) + 2 H2(g) → 0.036 Ni3Si2(s) + 0.43 Ni2Si(s) + 1.6 CH3C(O)CHCCH2(g) + 0.43 CH3CCH(g) + 150 SiCl2(g) + 0.4 C2H2(g) + 150 HCl(g) + 2.4 H2O(g)", "route": "One closed route along that cycle's net flows, for one unit of Ni2Si. Others run beside it, so its net reaction needn't be the balance.", "net": {"reaction": "2 Ni(acac)2(g) + SiHCl3(g) + 3 H2(g) → Ni2Si(s) + 4 CH3C(O)CHCCH2(g) + 3 HCl(g) + 4 H2O(g)", "electronic energy, and free energy at 200, 300 and 400 °C with each gas at 1 bar, in eV": {"rev-vdW-DF2": [7.39, 2.53, 1.55, 0.59], "r²SCAN+rVV10": [8.38, 3.52, 2.55, 1.58], "optB88-vdW": [7.93, 3.07, 2.1, 1.13], "RPBE": [5.91, 1.05, 0.08, -0.89]}, "agreement": "The functionals agree on the sign at 300 °C, where they differ by up to 2.47 eV, or 157% of its mean size.", "by_other_methods": {"about": "Enthalpy at 298 K, partly from measurement. The gases and the solid's free atoms are in each method, in Gaussians, with rev-vdW-DF2's vibrations. The atoms condense by their elements' measured enthalpies of sublimation (CRC Handbook, 2000), and a compound forms from its elements in rev-vdW-DF2. It has no spin–orbit coupling, whose lowering of a heavy atom would put deposition further downhill. No rate or simulation uses it. Against the tabulated enthalpies of 12 reductions of gaseous halides and oxides by H₂, the mean absolute error was 0.46 eV (20% of the mean size) in ωB97M-V, 0.55 (23%) in ωB97M(2) and 0.35 (15%) in CCSD(T). So ωB97M-V missed our pass mark (0.5 eV and 15%). On the 26 reactions by which the slabs' methods were checked, the mean absolute error was 0.72 eV (21% of the mean size) in ωB97M-V, 0.85 (25%) in ωB97M(2) and 0.32 (9.4%) in CCSD(T). On the 3 that burn ligands, the mean absolute error was 1.68 eV (2.7% of the mean size) in ωB97M-V, 1.68 (2.7%) in ωB97M(2) and 0.32 (2.1%) in CCSD(T) (on the 1 that gave a value). No scored case had Rh or Ir. The double hybrid ωB97M(2) can break down on Ni and Co complexes: it gives 4.0 eV for Ni(CO)4 → Ni + 4 CO, over twice CCSD(T)'s 1.9. No scored case had Co.", "enthalpy_at_25_°C_eV": {"CCSD(T)": 6.94, "ωB97M-V": 6.47, "ωB97M(2)": 7.93}}}, "doses": [{"dose": "Ni(acac)2", "sum": "1/2 Ni3Si2(s) + 2 Ni(acac)2(g) → Ni2Si(s) + 3/2 Ni* + 4 CH3C(O)CHCCH2(g) + 2 H2(g) + 4 O*", "steps": [{"step": "Ni(acac)2(g) → Ni(acac)2*", "times": "2", "rev-vdW-DF2": [-1.79, 0.0, 3.7, 3.7, 3.6], "r²SCAN+rVV10": [-2.41, 0.0, 3.7, 3.7, 3.6], "optB88-vdW": [-1.97, 0.0, 3.7, 3.7, 3.6], "RPBE": [0.11, 0.11, -3.3, -2.9, -2.7]}, {"step": "Ni(acac)2* → Ni(acac)* + acac*", "times": "2", "note": "Its lowest proposed path only rose, with no saddle, so the barrier is a lower bound for that path.", "rev-vdW-DF2": [-1.74, 0.15, 9.5, 9.7, 9.9], "r²SCAN+rVV10": [-1.32, 0.25, 8.4, 8.8, 9.1], "optB88-vdW": [-1.65, 0.14, 9.6, 9.8, 9.9], "RPBE": [-1.58, 0.58, 4.9, 5.9, 6.6], "log10_prefactor": 11.0}, {"step": "Ni(acac)* → Ni* + acac*", "times": "2", "rev-vdW-DF2": [0.15, 0.26, 10.5, 11.0, 11.3], "r²SCAN+rVV10": [0.12, 0.28, 10.3, 10.8, 11.2], "optB88-vdW": [0.16, 0.24, 10.7, 11.1, 11.5], "RPBE": [-0.02, 0.14, 11.7, 12.0, 12.2], "bonds_at_the_saddle": "Ni–C 2.97 Å", "log10_prefactor": 13.3}, {"step": "acac* → CH3C(O)CHC(CH2)O* + H*", "times": "4", "rev-vdW-DF2": [0.02, 0.56, 7.3, 8.1, 8.7], "r²SCAN+rVV10": [-0.05, 0.58, 7.1, 8.0, 8.5], "optB88-vdW": [-0.05, 0.56, 7.4, 8.2, 8.7], "RPBE": [0.1, 0.72, 5.6, 6.7, 7.5], "bonds_at_the_saddle": "C–H 1.57 Å", "log10_prefactor": 13.1}, {"step": "CH3C(O)CHC(CH2)O* → CH3C(O)CHCCH2* + O*", "times": "4", "rev-vdW-DF2": [0.05, 0.63, 6.1, 7.2, 8.0], "r²SCAN+rVV10": [0.01, 0.73, 5.1, 6.4, 7.3], "optB88-vdW": [0.07, 0.57, 6.7, 7.7, 8.4], "RPBE": [0.12, 0.61, 6.4, 7.4, 8.2], "bonds_at_the_saddle": "C–O 2.19 Å", "log10_prefactor": 12.8}, {"step": "CH3C(O)CHCCH2* → CH3C(O)CHCCH2(g)", "times": "4", "rev-vdW-DF2": [2.82, 2.82, -9.1, -4.0, -0.4], "r²SCAN+rVV10": [3.18, 3.18, -13.0, -7.2, -3.2], "optB88-vdW": [2.82, 2.82, -9.1, -4.0, -0.5], "RPBE": [1.54, 1.54, 4.6, 7.3, 9.2], "log10_prefactor": 20.8}, {"step": "2 Ni3Si2(s) → 3 Ni2Si(s) + Si*", "times": "1/4", "reaction_energy_eV": {"rev-vdW-DF2": 0.36, "r²SCAN+rVV10": 0.49, "optB88-vdW": 0.22, "RPBE": 0.26}}, {"step": "2 H* → H2*", "times": "2", "rev-vdW-DF2": [0.52, 1.32, 0.0, 2.3, 3.9], "r²SCAN+rVV10": [0.79, 1.58, -2.8, 0.0, 1.9], "optB88-vdW": [0.54, 1.36, -0.5, 1.9, 3.5], "RPBE": [0.45, 1.36, -0.5, 1.9, 3.5], "bonds_at_the_saddle": "H–H 1.08 Å", "log10_prefactor": 13.9}, {"step": "H2* → H2(g)", "times": "2", "rev-vdW-DF2": [0.05, 0.05, 11.3, 11.2, 11.1], "r²SCAN+rVV10": [0.04, 0.04, 11.4, 11.3, 11.2], "optB88-vdW": [0.06, 0.06, 11.1, 11.1, 11.0], "RPBE": [-0.02, 0.0, 12.0, 11.8, 11.6], "log10_prefactor": 11.6}, {"step": "Ni* → Ni(s)", "times": "1/2", "reaction_energy_eV": {"rev-vdW-DF2": 0.28, "r²SCAN+rVV10": 0.28, "optB88-vdW": 0.23, "RPBE": 0.4}}, {"step": "1/2 Ni(s) + Si* → 1/2 NiSi2(s)", "reaction_energy_eV": {"rev-vdW-DF2": -0.59, "r²SCAN+rVV10": -0.73, "optB88-vdW": -0.47, "RPBE": -0.49}}, {"step": "2/3 NiSi2(s) → 1/3 Ni2Si(s) + Si*", "times": "3/4", "reaction_energy_eV": {"rev-vdW-DF2": 0.22, "r²SCAN+rVV10": 0.38, "optB88-vdW": 0.13, "RPBE": 0.14}}]}, {"dose": "SiHCl3", "sum": "3/2 Ni* + SiHCl3(g) → 1/2 Ni3Si2(s) + HCl(g) + 2 Cl*", "steps": [{"step": "SiHCl3(g) → SiHCl3*", "rev-vdW-DF2": [-0.39, 0.0, 4.8, 4.8, 4.7], "r²SCAN+rVV10": [-0.41, 0.0, 4.8, 4.8, 4.8], "optB88-vdW": [-0.5, 0.0, 4.8, 4.8, 4.8], "RPBE": [0.23, 0.23, -1.2, -0.5, 0.0]}, {"step": "SiHCl3* → SiHCl2* + Cl*", "rev-vdW-DF2": [-0.91, 0.49, 7.2, 8.1, 8.7], "r²SCAN+rVV10": [-1.03, 0.64, 5.6, 6.8, 7.6], "optB88-vdW": [-0.9, 0.49, 7.2, 8.1, 8.7], "RPBE": [-0.74, 0.87, 3.2, 4.7, 5.9], "bonds_at_the_saddle": "Si–Cl 2.23 Å", "log10_prefactor": 12.4}, {"step": "SiHCl2* → SiHCl* + Cl*", "rev-vdW-DF2": [-0.04, 0.71, 4.9, 6.2, 7.1], "r²SCAN+rVV10": [0.0, 0.84, 3.5, 5.0, 6.1], "optB88-vdW": [-0.02, 0.79, 4.0, 5.5, 6.5], "RPBE": [-0.05, 0.85, 3.4, 5.0, 6.1], "bonds_at_the_saddle": "Cl–Si 2.28 Å", "log10_prefactor": 12.4}, {"step": "SiHCl* → SiH* + Cl*", "rev-vdW-DF2": [-0.26, 0.27, 9.8, 10.3, 10.6], "r²SCAN+rVV10": [-0.34, 0.29, 9.5, 10.1, 10.4], "optB88-vdW": [-0.24, 0.31, 9.4, 9.9, 10.3], "RPBE": [-0.2, 0.38, 8.6, 9.3, 9.8], "bonds_at_the_saddle": "Si–Cl 2.50 Å", "log10_prefactor": 12.6}, {"step": "SiH* → Si* + H*", "note": "Its lowest proposed path only rose, with no saddle, so the barrier is a lower bound for that path.", "rev-vdW-DF2": [-0.28, 0.14, 11.8, 12.0, 12.2], "r²SCAN+rVV10": [-0.3, 0.19, 11.3, 11.6, 11.8], "optB88-vdW": [-0.32, 0.14, 11.8, 12.0, 12.2], "RPBE": [-0.33, 0.14, 11.8, 12.0, 12.1], "log10_prefactor": 13.2}, {"step": "Cl* + H* → HCl*", "rev-vdW-DF2": [1.38, 1.63, -3.2, -0.4, 1.7], "r²SCAN+rVV10": [1.62, 1.89, -6.0, -2.6, -0.3], "optB88-vdW": [1.44, 1.69, -3.9, -0.9, 1.2], "RPBE": [1.24, 1.66, -3.6, -0.6, 1.4], "bonds_at_the_saddle": "Cl–H 1.53 Å", "log10_prefactor": 14.0}, {"step": "HCl* → HCl(g)", "rev-vdW-DF2": [0.2, 0.2, 12.0, 12.2, 12.3], "r²SCAN+rVV10": [0.2, 0.2, 12.0, 12.2, 12.3], "optB88-vdW": [0.23, 0.23, 11.7, 11.9, 12.1], "RPBE": [-0.01, 0.0, 13.0, 13.1, 13.1], "log10_prefactor": 13.9}, {"step": "Ni* → Ni(s)", "times": "3/2", "values": "as above"}, {"step": "1/2 Ni(s) + Si* → 1/2 NiSi2(s)", "times": "3", "values": "as above"}, {"step": "3/4 NiSi2(s) → 1/4 Ni3Si2(s) + Si*", "times": "2", "reaction_energy_eV": {"rev-vdW-DF2": 0.2, "r²SCAN+rVV10": 0.36, "optB88-vdW": 0.12, "RPBE": 0.12}}]}, {"dose": "H2", "sum": "5 H2(g) + 2 Cl* + 4 O* → 2 HCl(g) + 4 H2O(g)", "steps": [{"step": "H2(g) → H2*", "times": "5", "rev-vdW-DF2": [-0.05, 0.0, 5.8, 5.7, 5.7], "r²SCAN+rVV10": [-0.04, 0.0, 5.8, 5.7, 5.7], "optB88-vdW": [-0.06, 0.0, 5.8, 5.7, 5.7], "RPBE": [0.02, 0.02, 5.8, 5.7, 5.7]}, {"step": "H2* → 2 H*", "times": "5", "rev-vdW-DF2": [-0.52, 0.8, 1.8, 3.0, 3.9], "r²SCAN+rVV10": [-0.79, 0.79, 1.9, 3.2, 4.0], "optB88-vdW": [-0.54, 0.83, 1.5, 2.8, 3.7], "RPBE": [-0.45, 0.91, 0.6, 2.1, 3.1], "bonds_at_the_saddle": "H–H 1.08 Å", "log10_prefactor": 10.1}, {"step": "Cl* + H* → HCl*", "times": "2", "values": "as above"}, {"step": "HCl* → HCl(g)", "times": "2", "values": "as above"}, {"step": "H* + O* → OH*", "times": "4", "rev-vdW-DF2": [-0.78, 0.72, 5.7, 6.9, 7.8], "r²SCAN+rVV10": [-0.86, 0.81, 4.8, 6.1, 7.1], "optB88-vdW": [-0.68, 0.81, 4.7, 6.1, 7.1], "RPBE": [-0.75, 0.88, 4.0, 5.5, 6.6], "bonds_at_the_saddle": "O–H 1.48 Å", "log10_prefactor": 13.3}, {"step": "OH* + H* → H2O*", "times": "4", "rev-vdW-DF2": [1.16, 1.65, -4.2, -1.2, 0.8], "r²SCAN+rVV10": [1.35, 1.85, -6.3, -3.0, -0.6], "optB88-vdW": [1.26, 1.77, -5.5, -2.4, -0.1], "RPBE": [1.13, 1.73, -5.1, -2.0, 0.2], "bonds_at_the_saddle": "O–H 1.32 Å", "log10_prefactor": 13.2}, {"step": "H2O* → H2O(g)", "times": "4", "rev-vdW-DF2": [0.26, 0.26, 12.7, 13.0, 13.1], "r²SCAN+rVV10": [0.35, 0.35, 11.8, 12.2, 12.5], "optB88-vdW": [0.25, 0.25, 12.9, 13.1, 13.1], "RPBE": [-0.05, 0.0, 13.0, 13.1, 13.1], "log10_prefactor": 15.3}]}]}, "competing_reactions": {"fastest_steps_of_each_reactant_and_ligand": {"Ni(acac)2*": [{"step": "Ni(acac)2* → Ni(acac)* + acac*", "values": "as above"}, {"step": "Ni(acac)2* → Ni(acac)2(g)", "rev-vdW-DF2": [1.79, 1.79, -0.3, 2.9, 5.2], "r²SCAN+rVV10": [2.41, 2.41, -6.9, -2.5, 0.6], "optB88-vdW": [1.97, 1.97, -2.2, 1.4, 3.9], "RPBE": [-0.11, 0.0, 13.0, 13.1, 13.1], "log10_prefactor": 18.7}, {"step": "Ni(acac)2* + H* → Ni(acac)* + Hacac*", "note": "Its top isn't a converged saddle, but is held where a learned potential's was.", "rev-vdW-DF2": [-1.5, 1.3, 2.9, 4.0], "r²SCAN+rVV10": [-0.99, 1.13, -1.0, 1.0, 2.4], "optB88-vdW": [-1.36, 0.95, 0.9, 2.5, 3.7], "RPBE": [-1.17, 1.44, -4.3, -1.7, 0.1], "log10_prefactor": 10.9}], "SiHCl3*": [{"step": "SiHCl3* → SiHCl3(g)", "rev-vdW-DF2": [0.39, 0.39, 12.4, 12.9, 13.1], "r²SCAN+rVV10": [0.41, 0.41, 12.2, 12.7, 13.1], "optB88-vdW": [0.5, 0.5, 11.2, 11.9, 12.4], "RPBE": [-0.23, 0.0, 13.0, 13.1, 13.1], "log10_prefactor": 16.3}, {"step": "SiHCl3* → SiCl3* + H*", "rev-vdW-DF2": [-0.8, 0.51, 7.4, 8.2, 8.8], "r²SCAN+rVV10": [-0.97, 0.61, 6.4, 7.4, 8.1], "optB88-vdW": [-0.78, 0.55, 7.0, 7.9, 8.5], "RPBE": [-0.62, 0.66, 5.8, 6.9, 7.7], "bonds_at_the_saddle": "Si–H 1.61 Å", "log10_prefactor": 12.7}, {"step": "SiHCl3* → SiHCl2* + Cl*", "values": "as above"}], "H2*": [{"step": "H2* → H2(g)", "values": "as above"}, {"step": "H2* → 2 H*", "values": "as above"}], "acac*": [{"step": "acac* → CH3C(O)CHC(CH2)O* + H*", "values": "as above"}]}, "the_precursor_alone": {"about": "One dose and purge of the precursor on the clean face at 400 °C, in rev-vdW-DF2's simulation.", "gases_given_off_less_taken_up_per_nm2": {"CH3C(O)CHCCH2(g)": 7.5, "Ni(acac)2(g)": -4.6, "H2(g)": 3.2, "CH3CCH(g)": 1.7, "C2H4(g)": 1.4, "C2H2(g)": 0.27, "H2O(g)": 0.0088}, "left_on_each_nm2": {"O*": 11, "Si*": 0.35}, "one_of_its_routes": "NiSi2(s) + Ni(acac)2(g) → 2 NiSi(s) + 2 CH3C(O)CHCCH2(g) + H2(g) + 2 O*", "steps": [{"step": "Ni(acac)2(g) → Ni(acac)2*", "values": "as above"}, {"step": "Ni(acac)2* → Ni(acac)* + acac*", "values": "as above"}, {"step": "Ni(acac)* → Ni* + acac*", "values": "as above"}, {"step": "acac* → CH3C(O)CHC(CH2)O* + H*", "times": "2", "values": "as above"}, {"step": "CH3C(O)CHC(CH2)O* → CH3C(O)CHCCH2* + O*", "times": "2", "values": "as above"}, {"step": "CH3C(O)CHCCH2* → CH3C(O)CHCCH2(g)", "times": "2", "values": "as above"}, {"step": "2 H* → H2*", "values": "as above"}, {"step": "H2* → H2(g)", "values": "as above"}, {"step": "Ni* → Ni(s)", "values": "as above"}, {"step": "NiSi2(s) → NiSi(s) + Si*", "times": "2", "reaction_energy_eV": {"rev-vdW-DF2": 0.1, "r²SCAN+rVV10": 0.3, "optB88-vdW": -0.01, "RPBE": 0.04}}, {"step": "1/2 Ni(s) + Si* → 1/2 NiSi2(s)", "times": "2", "values": "as above"}]}, "by_thermodynamics": {"about": "Each reactant's most favourable overall reaction by itself or with the film, whatever its rate, among the calculated solids and this network's gases, by rev-vdW-DF2's free energy at 300 °C.", "Ni(acac)2": {"reaction": "13 NiSi2(s) + Ni(acac)2(g) → 14 NiSi(s) + 2 SiO2(s) + 10 SiC(s) + 7 H2(g)", "electronic energy, and free energy at 200, 300 and 400 °C with each gas at 1 bar, in eV": {"rev-vdW-DF2": [-15.15, -18.74, -19.17, -19.61], "r²SCAN+rVV10": [-15.16, -18.76, -19.19, -19.63], "optB88-vdW": [-16.66, -20.26, -20.69, -21.13], "RPBE": [-10.45, -14.05, -14.48, -14.92]}, "agreement": "The functionals agree on the sign at 300 °C, where they differ by up to 6.21 eV, or 34% of its mean size."}, "SiHCl3": {"reaction": "SiHCl3(g) → 1/4 Si(s) + 3/4 SiCl4(g) + 1/2 H2(g)", "electronic energy, and free energy at 200, 300 and 400 °C with each gas at 1 bar, in eV": {"rev-vdW-DF2": [-0.01, -0.08, -0.09, -0.1], "r²SCAN+rVV10": [0.0, -0.07, -0.08, -0.09], "optB88-vdW": [0.0, -0.06, -0.07, -0.09], "RPBE": [0.08, 0.01, 0.0, -0.01]}, "agreement": "The functionals disagree on the sign at 300 °C, where they differ by up to 0.09 eV."}, "H2": "none"}, "decomposition_in_the_gas": {"method": "Single points in Gaussian bases in our DFT code, on PBE0-D3(BJ) structures, for the single steps that a search with the learned potential OrbMol-v2 found likeliest. Saddles have transition-state theory's rates, and bonds that break without one a ceiling, from rejoining at every collision. The rates are for 10 Pa of the vapour in 100 Pa of N2, and are forward ones alone, so less is lost where the products rejoin. Surfaces, chains and routes of several steps aren't counted, and can be far faster. Against 5 measured rates of silanes' and aluminium alkyls' eliminations at high pressure, the rates were off by a mean factor of 18.1 in ωB97M-V, 19.8 in PBE0-D3(BJ) and 86.0 in r²SCAN-D4. As free-energy barriers, in ωB97M-V, 8 differences between them of over 0.2 eV (0.68 on average) were 29% off, and 100% had the right sign. So ωB97M-V missed our pass mark (tenfold, with differences under 50% off and 85% right in sign). No transition metal's rate was checked, nor the slowing at low pressure. These rates aren't in the simulation.", "Ni(acac)2": {"fastest_at_400_°C": "Ni(acac)2 → Ni(acac)(CH3) + CH3C(O)CHCO", "doubts": ["Some of these results are doubtful; see the notes after them."], "log10 of a ceiling on the calculated channels' forward rate per second at 200, 300 and 400 °C": {"ωB97M-V": [-10.2, -6.0, -3.0], "PBE0-D3(BJ)": [-9.4, -5.3, -2.4], "r²SCAN-D4": [-10.0, -4.3, -0.3], "ωB97M(2)": [-12.4, -6.2, -1.9], "CCSD(T)": [-10.5, -4.7, -0.6]}, "notes_on_the_results": {"doubts": ["The fastest channel, Ni(acac)2 → Ni(acac)(CH3) + CH3C(O)CHCO, needs a change of spin, so its real rate may be lower by many powers of ten.", "ωB97M-V's barrier of Ni(acac)2 → Ni(acac)(CH3) + CH3C(O)CHCO is 31 kJ/mol above CCSD(T)'s 192 (both electronic), so the main value is unsure."]}}, "SiHCl3": {"fastest_at_400_°C": "SiHCl3 → SiCl2 + HCl", "log10 of the calculated channels' forward rate per second at 200, 300 and 400 °C": {"ωB97M-V": [-18.0, -12.5, -8.6], "PBE0-D3(BJ)": [-16.2, -11.0, -7.4], "r²SCAN-D4": [-15.6, -10.5, -7.0], "ωB97M(2)": [-18.8, -13.1, -9.2], "CCSD(T)": [-18.4, -12.8, -8.9]}}, "H2": {"fastest_at_400_°C": "H2 → 2 H", "log10 of a ceiling on the calculated channels' forward rate per second at 200, 300 and 400 °C": {"ωB97M-V": [-39.8, -31.6, -25.8], "PBE0-D3(BJ)": [-38.0, -30.1, -24.5], "r²SCAN-D4": [-39.4, -31.3, -25.6], "ωB97M(2)": [-39.8, -31.6, -25.8], "CCSD(T)": [-40.2, -31.9, -26.1]}}}}, "simulated_growth": {"about": "Simulated every 25 °C. Growth is the metal's atoms a nm² in the last cycle, and counts from 0.15. It's unlimited, as in chemical vapour deposition, if it's over 30 or if a dose of the precursor by itself still deposits over a quarter as much after 200 to 1,900 s of it, on the shared steps, which lack any traps or routes that this cycle's add. That deposit may then still be changing, by tenfold or more. What one reactant deposits otherwise is named at about that share, and etching is a net loss of the metal. Such rates assume an endless supply of gas. Self-limited growth needn't be saturated, since the cycle may clear the residues that stop a reactant by itself. A window is where growth is self-limited, the metal's share of the deposit is within 9 at.% of the film's, the precursor doesn't go on depositing with its residues, and no foreign solid is named. One is named only if it's favoured at the end of every dose (in unlimited growth, of the precursor's), among the elements and the incomplete set of compounds, nearly all binary, that were calculated. The face also has to hold over one atom a nm² of each of its foreign elements, even if only in whole ligands, so a solid may be favoured within a window too. Of several, the one that gains most for each of its atoms is named, though another may be more stable. All four functionals put every checked deposition from a halide, a carbonyl or RuO4 too far uphill, by about half of its enthalpy's mean size, so a lack of growth, or etching, may be false even where they agree.", "doubt": "The precursor's carbon has no sink in the model's main runs, so any that stays shuts the face, and limits the growth by assumption. A lack of deposition by the precursor alone, or a window's upper end, is therefore no sign that it's stable. In the other limit, if its carbon can also become graphite with no barrier, which may be too easy, the precursor alone still stops up to 650 °C in rev-vdW-DF2. Other residues, or fragments that don't reach bare C, can still shut the face, so that is no sign of stability either. Near or below the simulated amounts of Cl* and O*, DFT's layers rebuild the face or react, so their saturation is unsure, and a real face may go on reacting.", "rev-vdW-DF2": {"outcomes": {"50 to 500 °C": "no growth of NiSi2, with solid SiO2 favoured", "525 to 650 °C": "self-limited growth, off the film's composition, with solid SiO2 favoured"}, "°C": [100, 150, 200, 250, 300, 350, 400], "Ni in a cycle": [0.0061, 0.016, 0, 0, 0, 0, 0.011], "Si in a cycle": [0, 0.012, 0, 0, 0, 0, 0.011], "Ni from the precursor alone, with no sink for its carbon": [0, 0.022, 0, 0, 0, 0, 0], "Ni from the precursor alone, if its residues can form solids, and its carbon graphite, with no barrier": [0, 0.022, 0, 0, 0, 0, 0], "still_changing_in_the_last_cycle": "150 and 250 °C", "C left in broken ligands by its first dose": [20, 21, 19, 5.0, 0.69, 0.46, 0.047], "at_400_°C_where_the_cycles_give_no_growth": {"left_on_each_nm2": {"O*": 11, "Cl*": 1.1}, "most_limiting_step": "OH* + H* → H2O*, in the dose and purge of H2. Its barrier on the bare face is 1.65 eV. Made ten times faster both ways, it raises the growth a few cycles later from 0.011 to 0.1, the most of 27 tried that pile up no residue. Over the last 20 of 200 more cycles the mean growth is 0.1 with that haste, and 0.011 without."}}, "r²SCAN+rVV10": {"outcomes": {"50 to 500 °C": "no growth of NiSi2, with solid SiO2 favoured", "525 °C": "self-limited growth, with solid SiO2 favoured", "550 to 650 °C": "self-limited growth, off the film's composition, with solid SiO2 favoured"}, "°C": [100, 150, 200, 250, 300, 350, 400], "Ni in a cycle": [0, 0.013, 0, 0, 0, 0.0053, 0.017], "Si in a cycle": [0, 0, 0, 0, 0.033, 0.011, 0.034], "Ni from the precursor alone, with no sink for its carbon": [0, 0.011, 0, 0, 0, 0, 0], "Ni from the precursor alone, if its residues can form solids, and its carbon graphite, with no barrier": [0, 0.011, 0, 0, 0, 0, 0], "still_changing_in_the_last_cycle": "200 °C", "C left in broken ligands by its first dose": [20, 18, 17, 17, 8.4, 0.58, 0.55], "at_400_°C_where_the_cycles_give_no_growth": {"left_on_each_nm2": {"O*": 11, "Si*": 3.1, "Cl*": 2.1}, "most_limiting_step": "OH* + H* → H2O*, in the dose and purge of H2. Its barrier on the bare face is 1.85 eV. Made ten times faster both ways, it raises the growth a few cycles later from 0.017 to 0.16, the most of 22 tried that pile up no residue. Over the last 20 of 200 more cycles the mean growth is 0.15 with that haste, and 0.017 without."}}, "optB88-vdW": {"outcomes": {"50 to 650 °C": "no growth of NiSi2, with solid SiO2 favoured"}, "°C": [100, 150, 200, 250, 300, 350, 400], "Ni in a cycle": [0.016, 0, 0, 0, 0, 0, 0], "Si in a cycle": [0, 0, -0.013, 0, 0, 0, 0], "Ni from the precursor alone, with no sink for its carbon": [0.014, 0, 0, 0, 0, 0, 0], "Ni from the precursor alone, if its residues can form solids, and its carbon graphite, with no barrier": [0.014, 0, 0, 0, 0, 0, 0], "still_changing_in_the_last_cycle": "125 and 400 °C", "where_the_film_loses_almost_only_Si,_which_can't_last": "200 °C", "C left in broken ligands by its first dose": [20, 23, 17, 4.5, 0.56, 0.12, 0.0056], "at_400_°C_where_the_cycles_give_no_growth": {"left_on_each_nm2": {"O*": 11, "Cl*": 2.1}, "most_limiting_step": "OH* + H* → H2O*, in the dose and purge of H2. Its barrier on the bare face is 1.77 eV. Made ten times faster both ways, it raises the growth a few cycles later from 0.00096 to 0.0044, the most of 22 tried that pile up no residue. Over the last 20 of 200 more cycles the mean growth is 0.0044 with that haste, and 0.00096 without."}}, "RPBE": {"outcomes": {"50 to 650 °C": "no growth of NiSi2"}, "°C": [100, 150, 200, 250, 300, 350, 400], "Ni in a cycle": [0, 0, 0, 0, 0, 0, 0], "Si in a cycle": [0, 0, 0, 0, 0, 0, 0], "Ni from the precursor alone, with no sink for its carbon": [0, 0, 0, 0, 0, 0, 0], "Ni from the precursor alone, if its residues can form solids, and its carbon graphite, with no barrier": [0, 0, 0, 0, 0, 0, 0], "where_the_film_loses_almost_only_Si,_which_can't_last": "650 °C", "C left in broken ligands by its first dose": [0, 0, 0, 0, 0, 0, 0], "at_400_°C_where_the_cycles_give_no_growth": {"left_on_each_nm2": {"Si*": 1.5}}}, "rev-vdW-DF2, if every adsorbate crowds every other": {"50 to 650 °C": "no growth of NiSi2, with solid SiO2 favoured"}, "rev-vdW-DF2, if a metal atom can join or leave the film with one halogen, as at a kink": {"50 to 500 °C": "no growth of NiSi2, with solid SiO2 favoured", "525 to 650 °C": "self-limited growth, off the film's composition, with solid SiO2 favoured"}}, "one_simulated_cycle": {"about": "Cycle 100 of rev-vdW-DF2's simulation at 525 °C, on each nm². Only the largest amounts are given.", "doses": [{"dose": "Ni(acac)2", "gases_given_off_less_taken_up": {"CH3C(O)CHCCH2(g)": 0.29, "Ni(acac)2(g)": -0.18, "H2(g)": 0.18, "CH3CCH(g)": 0.08, "C2H2(g)": 0.074, "C2H4(g)": 0.006}, "left_after_its_purge": {"O*": 11, "Ni*": 0.13}, "change_in_solids": {"Ni2Si(s)": 0.23, "Ni3Si2(s)": -0.088, "NiSi(s)": -0.053}}, {"dose": "SiHCl3", "gases_given_off_less_taken_up": {"SiHCl3(g)": -27, "SiCl2(g)": 27, "HCl(g)": 26, "H2(g)": 0.82, "H2O(g)": 0.0096}, "left_after_its_purge": {"O*": 11, "Cl*": 1.9, "Ni*": 0.1}, "change_in_solids": {"Ni2Si(s)": -0.17, "Ni3Si2(s)": 0.11, "NiSi(s)": 0.065}}, {"dose": "H2", "gases_given_off_less_taken_up": {"HCl(g)": 1.9, "H2(g)": -1.4, "H2O(g)": 0.44}, "left_after_its_purge": {"O*": 11, "Ni*": 0.11}, "change_in_solids": {"Ni2Si(s)": 0.024}}]}, "simulated_window_up_to_400_°C": {"rev-vdW-DF2": "none", "r²SCAN+rVV10": "none", "optB88-vdW": "none", "RPBE": "none", "agreement": "No functional has one.", "rev-vdW-DF2, if every adsorbate crowds every other": "none", "rev-vdW-DF2, if a metal atom can join or leave the film with one halogen, as at a kink": "none"}}